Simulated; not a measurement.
{"formula": "NaBeSb", "space_group": "P6_3/mmc", "property": "Bader charges", "method": {"name": "r²SCAN, with Bader's analysis of the density", "program": "our DFT code", "known_error": "In our tests on over 100 crystals, our DFT code's and VASP's mean charges of an element differed by 0.01 e in the median, and by about 0.3 e at most, in perchlorates, where our DFT code's match a calculation with all the electrons."}, "notes": ["A Bader charge is not an oxidation state: in a salt it's usually smaller, and in an alloy it also counts how the atoms share the space.", "Our own script averages the atoms' charges, and gives any maximum of the density on a bond between two like atoms of a non-metal or metalloid to those atoms.", "The values leave out spin–orbit coupling.", "The remaining notes are on the crystal's structure and ground state.", "The gap in r²SCAN is typically 20 to 30% too narrow, by our tests.", "With spin–orbit coupling a gap in r²SCAN is usually too narrow, so it needn't be nearer the real one than the gap without."], "caution": "The crystal's structure or ground state is in some doubt; see the notes after the results.", "values": {"mean_charges_e": {"Na": 0.84, "Be": 1.45, "Sb": -2.29}, "mean_basin_volumes_Å3": {"Na": 10.3, "Be": 4.3, "Sb": 54.8}}, "structure": {"cell": {"a": 4.153, "c": 9.283}, "sites": [["Na", "2a", 0, 0, 0], ["Be", "2c", "1/3", "2/3", 0.25], ["Sb", "2d", "1/3", "2/3", 0.75]], "relaxed_in": "r²SCAN", "starting_structure": "a measured one from the Crystallography Open Database"}, "ground_state": {"method": "r²SCAN", "program": "our DFT code", "energy_above_hull_meV_per_atom": 3, "magnetic_order": "none"}, "notes_on_the_results": {"notes": ["The remaining notes are on the crystal's structure and ground state.", "Only estimates put some other structures of this formula higher, so one may still be lower. They rest partly on a stored DFT result in VASP's r²SCAN+D3, shifted by a fit to the scale of our DFT code's r²SCAN, and partly on a structure that a learned potential relaxed, and DFT didn't."]}, "run_times": {"this_property": ["Our DFT code, r²SCAN single point with Bader charges (6 atoms, 324 k-points): 9 s on 4 vCPUs (AMD EPYC)."]}}